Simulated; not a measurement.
{"material": "amorphous SiO₂/largely crystalline HfO₂ with an oxide layer of 75% Ta and 25% Ga", "family": "dipole layers between amorphous silica and largely crystalline hafnia", "design": {"dopant": "Ga", "codopant": "Ta", "share": 75}, "added_cations_1e14_per_cm2": {"Ga": 1.81, "Ta": 5.44}, "method": "Learned potentials made this structure. NEP89 quenched the two films, and PET-MAD relaxed them, and then, with every mass set to 25 u, melted the middle of the stack at 5000 K, held it at 3200 K for 4.5 ps, cooled it to 1400 K in 9 ps and then to 100 K, and relaxed it. r²SCAN at 500 eV (PAW, Γ point, dipole correction) then relaxed it for up to 12 steps, towards 0.12 eV/Å. Atoms tagged 0 stayed where the potentials put them, and those tagged 2 moved as one body. The undoped stacks' and crystalline oxides' values were calculated beforehand in the DFT code, with the same PAW files. A threshold shift is the vacuum step of a blank, which is the same stack with a layer of HfO₂, less this stack's.", "check_against_measurements": "This method missed its check: for six elements, differences between mean shifts were 0.32 V off, where 0.25 was allowed and predicting no change gives 0.44. That supports a large change's direction, and not its size. The other quantities are unchecked. No measured shift was compared for Ga.", "limits": "There is no silicon channel, gate metal or fixed charge, and the layer was put at the interface by hand. The potentials have no explicit long-range electrostatics. PET-MAD's energies favour large dipoles more than r²SCAN's do, so it probably exaggerates differences between layers. The slab's free faces can set its gap. The melt's height is fixed by an assumed volume for each oxide, which the added thickness mostly repeats.", "note": "This is one small glass. Its step scatters from glass to glass by 0.6 to 1.2 V, depending on the layer, so only the mean of many is a prediction. A state's shares are as the DFT code divides it among the atoms, and another division would give other shares.", "zero_of_the_shifts": "The blank only adds HfO₂ to HfO₂, which should shift nothing, yet its vacuum step lies 0.26 ± 0.05 V from that of the stack with no layer, for an unknown cause. So the zero of these shifts is unsure by about that much, and those from the blank were mostly more negative than the measured ones. This layer's mean shift is negative from the blank and positive from the stack with no layer, so the calculation doesn't show which way it moves a threshold.", "threshold_shift_of_all_cells_V": {"mean": -0.124, "standard_error": 0.075, "cells": 127, "mean_from_the_stack_with_no_layer": 0.145}, "r2SCAN": {"vacuum_step_hafnia_less_silica_eV": -2.518, "slab_gap_eV": 3.61, "highest_filled_state_shares": {"O": 0.96, "Si": 0.02, "Hf": 0.01, "Ta": 0.01, "Ga": 0.0}, "lowest_empty_state_shares": {"O": 0.33, "Si": 0.0, "Hf": 0.06, "Ta": 0.59, "Ga": 0.0}, "threshold_shift_V": 0.696, "largest_force_left_eV_per_angstrom": 0.104, "dopants": {"Ga": {"effective_coordination_number": 3.85, "oxygen_bond_angstrom": 1.835, "share_of_its_oxygens_on_Si": 0.5, "share_of_its_oxygens_on_Hf": 0.38}, "Ta": {"effective_coordination_number": 4.73, "oxygen_bond_angstrom": 1.934, "share_of_its_oxygens_on_Si": 0.28, "share_of_its_oxygens_on_Hf": 0.52}}, "Si_O_Si_bridges": 41, "oxygens_on_one_Si": 14, "O_O_bonds": 0}, "structure_from_the_learned_potentials": {"cell_angstrom": [10.5, 10.5, 29.0], "elements": "O O Si O O O O O O Si Si Si Si O O Si O Si O O O Si Si O O Si O O Si O O O O Si O Si Si O O Si O O O O O O O O Si O O O Si O O O O Si Si Si Si O Si Si O O O O O Si O O Hf O O Hf O Hf Hf O O O Hf Hf O O Hf O Hf O Hf O O O Hf O Hf O O O O O Hf O O O O O O O O O O O O O O O O Hf O O Hf Hf O O O Hf O O Hf Hf O O O Hf O O Hf Hf O Hf Hf Hf O Ta Ta O O O Ta O O O O O O O O O O Ta Ga O Ga Ta O Ta O O", "tags": "11001001010010001110111011101010100111100110100101100101011000010011101021212121212121112222221211111221222211121111211111121122221122221221212211111111111111111111111111", "positions_angstrom": [[1.222, 4.75, 11.058], [4.549, 8.439, 9.666], [0.344, 5.976, 5.961], [9.718, 9.804, 5.15], [5.331, 6.083, 13.694], [4.152, 6.838, 7.648], [7.251, 0.693, 5.034], [9.296, 5.229, 10.598], [0.529, 8.757, 7.268], [6.123, 0.874, 10.628], [0.458, 9.596, 8.64], [3.5, 6.407, 6.221], [6.408, 6.809, 12.748], [6.832, 5.11, 6.511], [0.654, 3.058, 7.692], [5.507, 4.121, 6.379], [6.899, 10.468, 9.5], [9.417, 8.909, 11.047], [7.712, 5.832, 8.814], [6.113, 8.684, 7.653], [3.07, 1.964, 8.186], [4.261, 2.833, 8.941], [8.03, 6.166, 10.387], [4.323, 5.068, 5.764], [0.357, 8.346, 11.624], [1.717, 9.174, 11.223], [3.654, 0.593, 13.755], [5.189, 3.599, 7.887], [1.466, 1.962, 8.544], [5.562, 2.706, 5.507], [4.743, 2.583, 18.281], [8.28, 10.356, 7.237], [4.594, 4.018, 14.981], [6.818, 10.139, 7.92], [4.544, 0.043, 5.117], [2.242, 3.526, 10.857], [4.141, 5.57, 14.641], [5.019, 10.415, 11.335], [9.636, 9.406, 9.515], [5.759, 1.071, 5.671], [3.595, 9.379, 7.268], [5.691, 8.073, 12.076], [5.245, 1.995, 9.878], [9.48, 6.137, 6.89], [3.492, 3.908, 9.906], [8.721, 3.647, 7.241], [3.735, 7.748, 5.259], [1.723, 9.179, 9.584], [0.486, 8.895, 5.634], [1.394, 2.358, 10.095], [7.593, 7.334, 13.794], [1.92, 6.02, 6.438], [4.563, 8.34, 8.072], [7.186, 1.529, 11.644], [1.916, 9.595, 5.189], [6.896, 5.832, 11.529], [0.292, 7.362, 5.064], [4.595, 8.866, 11.223], [3.599, 10.339, 15.143], [8.717, 0.44, 5.766], [3.476, 9.358, 5.64], [0.119, 4.393, 5.482], [10.071, 3.192, 6.476], [10.237, 4.552, 11.688], [9.642, 1.796, 5.764], [0.574, 0.648, 8.264], [3.1, 8.53, 11.775], [1.628, 0.162, 11.797], [9.698, 2.986, 11.791], [8.234, 5.179, 7.378], [8.97, 10.15, 11.985], [5.866, 0.78, 7.267], [6.594, 5.75, 22.44], [6.595, 2.929, 20.026], [4.845, 6.864, 22.149], [6.578, 6.532, 18.599], [6.593, 4.377, 23.912], [4.724, 3.917, 19.902], [1.347, 3.086, 23.54], [6.932, 7.512, 16.675], [3.096, 4.378, 23.91], [8.974, 9.413, 15.469], [8.345, 8.337, 23.536], [1.933, 1.423, 13.263], [1.348, 9.592, 21.953], [1.926, 7.555, 16.746], [8.32, 4.112, 19.868], [10.0, 2.879, 19.953], [3.094, 5.75, 22.437], [3.094, 9.627, 23.912], [10.095, 0.504, 22.436], [10.095, 4.38, 23.912], [3.095, 1.936, 23.966], [6.595, 7.186, 23.964], [1.235, 9.344, 19.765], [1.346, 4.341, 21.956], [10.324, 6.576, 18.746], [8.081, 2.232, 14.213], [3.108, 5.393, 20.071], [2.237, 2.6, 15.296], [8.391, 5.635, 18.471], [8.343, 4.342, 21.957], [8.345, 3.086, 23.539], [6.788, 8.213, 19.681], [10.095, 1.938, 23.964], [3.094, 7.186, 23.962], [4.845, 1.615, 22.149], [10.095, 7.189, 23.964], [5.461, 10.388, 18.091], [1.154, 5.061, 18.259], [8.292, 0.268, 18.298], [8.343, 9.591, 21.952], [6.329, 2.384, 16.418], [10.152, 0.254, 20.223], [5.04, 5.276, 18.346], [1.316, 2.409, 18.262], [8.344, 6.866, 22.148], [10.094, 5.391, 20.376], [9.837, 8.202, 19.862], [6.542, 1.532, 18.499], [6.635, 5.478, 20.354], [4.565, 7.806, 18.298], [9.973, 1.509, 18.43], [6.595, 0.501, 22.439], [10.474, 1.24, 13.678], [3.093, 2.849, 20.34], [10.094, 9.63, 23.905], [1.346, 8.337, 23.536], [4.845, 9.588, 21.955], [1.346, 1.618, 22.149], [8.331, 9.528, 19.879], [1.442, 3.793, 19.924], [4.846, 4.339, 21.954], [6.596, 1.936, 23.965], [6.596, 9.628, 23.911], [4.846, 8.334, 23.538], [0.609, 9.975, 17.829], [8.345, 1.617, 22.148], [3.095, 0.501, 22.44], [3.098, 6.17, 18.05], [1.345, 6.866, 22.147], [4.966, 9.429, 19.656], [10.094, 5.752, 22.44], [4.846, 3.085, 23.538], [3.078, 10.097, 20.043], [0.736, 8.79, 16.211], [4.302, 2.78, 16.388], [8.365, 7.704, 10.817], [2.687, 5.794, 14.016], [3.902, 0.956, 16.292], [1.22, 3.502, 16.554], [9.688, 7.544, 17.093], [4.213, 6.392, 16.087], [8.06, 4.773, 15.694], [3.066, 4.162, 17.126], [4.64, 9.142, 15.241], [0.028, 7.562, 14.727], [10.007, 2.437, 16.432], [6.571, 0.252, 20.325], [1.99, 9.893, 15.292], [0.531, 4.974, 15.738], [8.91, 1.501, 12.642], [0.901, 5.954, 14.212], [1.712, 7.496, 19.194], [5.129, 7.972, 16.443], [8.553, 7.695, 15.412], [2.614, 2.97, 12.313], [8.122, 3.038, 15.923], [8.249, 2.814, 18.086], [10.178, 5.255, 13.113]]}, "structure_after_r2SCAN": {"cell_angstrom": [10.5, 10.5, 29.0], "elements": "O O Si O O O O O O Si Si Si Si O O Si O Si O O O Si Si O O Si O O Si O O O O Si O Si Si O O Si O O O O O O O O Si O O O Si O O O O Si Si Si Si O Si Si O O O O O Si O O Hf O O Hf O Hf Hf O O O Hf Hf O O Hf O Hf O Hf O O O Hf O Hf O O O O O Hf O O O O O O O O O O O O O O O O Hf O O Hf Hf O O O Hf O O Hf Hf O O O Hf O O Hf Hf O Hf Hf Hf O Ta Ta O O O Ta O O O O O O O O O O Ta Ga O Ga Ta O Ta O O", "tags": "11001001010010001110111011101010100111100110100101100101011000010011101021212121212121112222221211111221222211121111211111121122221122221221212211111111111111111111111111", "positions_angstrom": [[1.168, 4.496, 11.215], [4.56, 8.371, 9.673], [0.344, 5.976, 5.961], [9.718, 9.804, 5.15], [5.065, 5.534, 13.573], [4.152, 6.838, 7.648], [7.251, 0.693, 5.034], [9.26, 5.089, 10.607], [0.529, 8.757, 7.268], [6.04, 0.741, 10.632], [0.458, 9.596, 8.64], [3.5, 6.407, 6.221], [6.16, 6.404, 12.751], [6.832, 5.11, 6.511], [0.654, 3.058, 7.692], [5.507, 4.121, 6.379], [6.881, 10.408, 9.509], [9.382, 8.738, 10.994], [7.695, 5.77, 8.819], [6.113, 8.684, 7.653], [3.068, 1.986, 8.117], [4.257, 2.8, 8.927], [7.977, 6.016, 10.4], [4.323, 5.068, 5.764], [0.31, 8.148, 11.55], [1.659, 8.999, 11.162], [3.325, -0.067, 13.784], [5.189, 3.599, 7.887], [1.479, 1.953, 8.511], [5.562, 2.706, 5.507], [4.513, 1.847, 18.254], [8.28, 10.356, 7.237], [4.417, 3.408, 14.981], [6.818, 10.139, 7.92], [4.544, 0.043, 5.117], [2.279, 3.363, 10.915], [3.967, 4.96, 14.62], [5.052, 10.211, 11.421], [9.627, 9.339, 9.508], [5.759, 1.071, 5.671], [3.595, 9.379, 7.268], [5.497, 7.741, 12.16], [5.131, 1.833, 9.87], [9.48, 6.137, 6.89], [3.504, 3.836, 9.963], [8.721, 3.647, 7.241], [3.735, 7.748, 5.259], [1.714, 9.084, 9.539], [0.486, 8.895, 5.634], [1.447, 2.244, 10.085], [7.297, 6.804, 13.898], [1.92, 6.02, 6.438], [4.563, 8.34, 8.072], [7.091, 1.409, 11.653], [1.916, 9.595, 5.189], [6.809, 5.605, 11.483], [0.292, 7.362, 5.064], [4.549, 8.681, 11.253], [3.319, 9.666, 15.168], [8.717, 0.44, 5.766], [3.476, 9.358, 5.64], [0.119, 4.393, 5.482], [10.071, 3.192, 6.476], [10.12, 4.234, 11.64], [9.642, 1.796, 5.764], [0.574, 0.648, 8.264], [3.027, 8.365, 11.735], [1.483, -0.013, 11.715], [9.578, 2.679, 11.558], [8.234, 5.179, 7.378], [8.905, 9.938, 11.985], [5.866, 0.78, 7.267], [6.305, 4.839, 22.476], [6.318, 2.066, 20.046], [4.556, 5.953, 22.185], [6.314, 5.729, 18.625], [6.304, 3.466, 23.948], [4.462, 3.102, 19.909], [1.058, 2.176, 23.576], [6.68, 6.832, 16.768], [2.807, 3.467, 23.947], [8.827, 8.677, 15.662], [8.056, 7.426, 23.572], [1.881, 1.159, 13.208], [1.059, 8.681, 21.99], [1.678, 6.751, 16.798], [8.042, 3.262, 19.896], [9.727, 2.021, 19.985], [2.805, 4.839, 22.474], [2.806, 8.716, 23.948], [9.806, -0.407, 22.472], [9.806, 3.469, 23.949], [2.806, 1.026, 24.003], [6.306, 6.276, 24.001], [0.949, 8.513, 19.814], [1.058, 3.43, 21.992], [10.044, 5.751, 18.806], [7.952, 1.785, 14.213], [2.814, 4.549, 20.096], [2.113, 1.974, 15.328], [8.113, 4.826, 18.551], [8.054, 3.431, 21.994], [8.056, 2.175, 23.576], [6.504, 7.388, 19.728], [9.806, 1.027, 24.0], [2.805, 6.275, 23.999], [4.556, 0.704, 22.186], [9.806, 6.278, 24.0], [5.163, 9.584, 18.112], [0.857, 4.229, 18.259], [8.018, -0.529, 18.342], [8.055, 8.68, 21.988], [6.118, 1.682, 16.394], [9.86, -0.592, 20.276], [4.771, 4.507, 18.381], [1.054, 1.609, 18.27], [8.056, 5.955, 22.185], [9.828, 4.519, 20.413], [9.545, 7.369, 19.907], [6.268, 0.733, 18.475], [6.333, 4.614, 20.382], [4.274, 7.036, 18.352], [9.718, 0.704, 18.438], [6.306, -0.41, 22.476], [10.431, 1.171, 13.616], [2.837, 2.014, 20.333], [9.805, 8.719, 23.942], [1.057, 7.426, 23.572], [4.556, 8.677, 21.991], [1.058, 0.707, 22.185], [8.05, 8.713, 19.91], [1.18, 2.952, 19.934], [4.557, 3.428, 21.99], [6.307, 1.026, 24.002], [6.307, 8.717, 23.947], [4.557, 7.423, 23.575], [0.337, 9.18, 17.911], [8.056, 0.706, 22.185], [2.806, -0.41, 22.476], [2.837, 5.405, 18.072], [1.056, 5.956, 22.184], [4.69, 8.624, 19.696], [9.805, 4.841, 22.476], [4.557, 2.174, 23.574], [2.794, 9.27, 20.135], [0.5, 8.026, 16.267], [4.089, 2.122, 16.357], [8.3, 7.556, 10.821], [2.478, 5.158, 14.069], [3.705, 0.291, 16.284], [0.974, 2.776, 16.585], [9.445, 6.692, 17.146], [4.053, 5.721, 16.096], [7.825, 4.181, 15.84], [2.826, 3.453, 17.162], [4.377, 8.473, 15.274], [-0.208, 6.865, 14.79], [9.754, 1.73, 16.476], [6.286, -0.591, 20.354], [1.759, 9.148, 15.434], [0.291, 4.207, 15.71], [8.829, 1.268, 12.569], [0.7, 5.288, 14.265], [1.429, 6.668, 19.253], [4.875, 7.334, 16.512], [8.302, 6.978, 15.51], [2.705, 2.691, 12.315], [7.893, 2.426, 15.967], [7.984, 2.03, 18.115], [9.934, 4.722, 13.147]]}, "run_times": ["melt and quench of 2 cells with the learned potential PET-MAD, 64 runs (170 atoms): 2,412 to 5,219 s each on 4 vCPUs (AMD EPYC, Intel Xeon).", "r²SCAN relaxation, 128 runs (170 atoms): 120 to 754 s each on 16 vCPUs (AMD EPYC, Intel Xeon).", "HSE06 single point, 4 runs (170 atoms): 473 to 785 s each on 16 vCPUs (AMD EPYC, Intel Xeon)."]}